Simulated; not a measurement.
{"formula": "GeS2", "space_group": "I-42d", "property": "lattice thermal conductivity", "of": {"temperature_K": 300}, "method": {"name": "the phonons' Boltzmann equation with three-phonon, four-phonon and isotope scattering, and wave-like tunnelling between branches, on forces from r²SCAN", "program": "The DFT code, phono3py 4.13 and FourPhonon 1.3, with our own scripts for the force constants", "known_error": "In our test of r²SCAN near 300 K on 44 crystals that are bonded in three dimensions, it lay typically 13% above single crystals' measured values and 50% above polycrystals', and one in ten was off by a factor of 2."}, "notes": ["The conductivity is a mean over directions, for the perfect lattice as it is at 0 K, whether or not that survives to this temperature.", "The force constants were fitted to the forces in 156 randomly displaced supercells, with Born charges found by perturbation theory with r²SCAN.", "The strongest bonds set the cubic forces' share, which says little of a loosely held atom.", "The carriers' medians are weighted by the heat that each mode carries, and that of the free path needn't be the product of the other two. These medians follow whichever modes still carry the heat, so more scattering can raise them.", "Branches are counted from the lowest at each wavevector.", "The phonons' mesh has 2,366 wavevectors, and a listed mode's share of the heat is that of all its equivalent wavevectors together. The modes nearest Γ also stand for the longer waves that the mesh misses, so their shares, and those of the lowest frequencies, depend on the mesh.", "Tunnelling between branches is in the conductivity, and is left out of the shares of the heat and of the medians. Tunnelling isn't calculated again for any figure in grains, with one isotope or without four-phonon scattering.", "The grains' walls are taken to scatter every phonon.", "Wavevectors q are in the reciprocal axes of the conventional cell.", "The remaining notes are on the crystal's structure and ground state.", "The measured crystal that matches it was made under high pressure, and may be only metastable at normal pressure.", "A real form can lie above another if it is made at high pressure or temperature. DFT can also misrank two forms, as r²SCAN puts rutile above anatase, and hcp Co above bcc.", "The gap in r²SCAN is typically 20 to 30% too narrow, by our tests."], "caution": "The crystal's structure or ground state is in some doubt; see the notes after the results.", "structure": {"cell": {"a": 5.676, "c": 9.018}, "sites": [["Ge", "4a", 0, 0, 0], ["S", "8d", 0.2283, 0.25, 0.125]], "relaxed_in": "r²SCAN", "starting_structure": "a measured one from the Crystallography Open Database"}, "values": {"conductivity_W_per_m_K": 7.4, "conductivity_by_axis_W_per_m_K": {"a": 6.5, "b": 6.5, "c": 9.0}, "isotopically_pure_conductivity_W_per_m_K": 7.6, "conductivity_in_100_nm_grains_W_per_m_K": 4.8, "lattice_thermal_diffusivity_mm2_per_s": 4.9, "isochoric_heat_capacity_MJ_per_m3_K": 1.5, "heat_carriers": {"median_free_path_nm": 37, "median_speed_km_per_s": 2.1, "median_lifetime_ps": 16, "percent_of_heat_capacity_that_carries_half_the_heat": 3.1}, "frequency_below_which_heat_is_carried_cm-1": {"50%": 53, "90%": 129}, "percent_of_heat_by_frequency_cm-1": {"0 to 20": 10, "20 to 40": 25, "40 to 60": 22, "60 to 80": 18, "80 to 100": 7, "100 to 120": 5, "120 to 140": 6, "140 to 160": 4, "over 160": 4}, "percent_of_heat_by_branch": {"1": 31, "2": 24, "3": 26, "4": 3, "5": 3, "6": 6, "7 to 18": 8}, "modes_that_carry_the_most_heat": [{"branch": 3, "at": "q = (0, 0, 1/7)", "equivalent_wavevectors": 2, "frequency_cm-1": 20, "speed_km_per_s": 3.8, "lifetime_ps": 260, "percent_of_heat": 2.6}, {"branch": 3, "at": "q = (1/13, 0, 1/7)", "equivalent_wavevectors": 8, "frequency_cm-1": 31, "speed_km_per_s": 4.3, "lifetime_ps": 50, "percent_of_heat": 2.0}, {"branch": 3, "at": "q = (1/13, 0, 0)", "equivalent_wavevectors": 4, "frequency_cm-1": 18, "speed_km_per_s": 3.8, "lifetime_ps": 110, "percent_of_heat": 1.8}, {"branch": 1, "at": "q = (1/13, 0, 1/7)", "equivalent_wavevectors": 8, "frequency_cm-1": 13, "speed_km_per_s": 1.9, "lifetime_ps": 190, "percent_of_heat": 1.4}, {"branch": 1, "at": "q = (1/13, 0, 0)", "equivalent_wavevectors": 4, "frequency_cm-1": 7, "speed_km_per_s": 1.8, "lifetime_ps": 340, "percent_of_heat": 1.2}, {"branch": 1, "at": "q = (2/13, 1/13, 1/7)", "equivalent_wavevectors": 16, "frequency_cm-1": 21, "speed_km_per_s": 2.6, "lifetime_ps": 54, "percent_of_heat": 1.1}, {"branch": 2, "at": "q = (1/13, 0, 0)", "equivalent_wavevectors": 4, "frequency_cm-1": 14, "speed_km_per_s": 2.9, "lifetime_ps": 120, "percent_of_heat": 1.1}, {"branch": 2, "at": "q = (1/13, 0, 1/7)", "equivalent_wavevectors": 8, "frequency_cm-1": 18, "speed_km_per_s": 2.7, "lifetime_ps": 63, "percent_of_heat": 1.0}], "heat_capacity_weighted_anharmonic_linewidth_percent_of_frequency": 0.63, "cubic_forces_at_classical_thermal_displacements_percent_of_harmonic": 16, "four_phonon_percent_of_heat_carrying_phonons_scattering": 13, "tunnelling_percent_of_conductivity": 1}, "ground_state": {"method": "r²SCAN", "program": "dft", "energy_above_hull_meV_per_atom": 7, "magnetic_order": "none"}, "notes_on_the_results": {"notes": ["The conductivity would be 18% higher without four-phonon scattering, and unchanged in the relaxation-time approximation.", "Our own correction for the longest sound waves, which phono3py's mesh samples poorly, gives 7% of the conductivity.", "A separate calculation of its harmonic spectrum, by frozen waves, found no imaginary mode at its own wavevectors.", "The remaining notes are on the crystal's structure and ground state.", "Its volume ends 6% larger than in the measured structure from which it began, which is beyond the usual error.", "The crystal lies 7 meV per atom above another structure of this formula, a measured one (COD 2106673) in space group P2_1/c, whose strongest bonds, judged by their lengths, form layers."]}, "run_times": {"this_property": ["Drawing of randomly displaced supercells: 1 s on 4 vCPUs (AMD EPYC).", "r²SCAN single point, 158 runs: from 7 s (18 atoms, 12 k-points) to 22 s (30 atoms, 12 k-points) on 4 vCPUs (AMD EPYC), summing to 34 min.", "r²SCAN single point, 2 runs (30 atoms, 16 k-points): 6 to 8 s each on 16 vCPUs (AMD EPYC).", "r²SCAN DFPT permittivity and Born charges with their ground state (6 atoms, 75 k-points, 75-point k-mesh for the density and further k-points of its own for the field's response): 9 s on 4 vCPUs (AMD EPYC).", "phono3py and FourPhonon, phonon Boltzmann transport with three-phonon scattering and randomly sampled four-phonon processes, after a fit of force constants to given forces (6 atoms, 2,366 three-phonon q-points): 2.8 min on 16 vCPUs (AMD EPYC).", "Together these used 3.1 vCPU-hours."]}}